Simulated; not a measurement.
{"formula": "ZnGe2Cl6", "space_group": "C2/c", "property": "Bader charges", "method": {"name": "r²SCAN+rVV10, with Bader's analysis of the density", "program": "our DFT code", "known_error": "In our tests on over 100 crystals, our DFT code's and VASP's mean charges of an element differed by 0.01 e in the median, and by about 0.3 e at most, in perchlorates, where our DFT code's match a calculation with all the electrons."}, "notes": ["A Bader charge is not an oxidation state: in a salt it's usually smaller, and in an alloy it also counts how the atoms share the space.", "Our own script averages the atoms' charges, and gives any maximum of the density on a bond between two like atoms of a non-metal or metalloid to those atoms.", "The remaining notes are on the crystal's structure and ground state.", "The gap of a halide in r²SCAN+rVV10 is typically 25 to 35% too narrow, by our tests."], "values": {"mean_charges_e": {"Zn": 1.19, "Ge": 1.17, "Cl": -0.59}, "mean_basin_volumes_Å3": {"Zn": 12.7, "Ge": 18.9, "Cl": 30.6}}, "structure": {"cell": {"a": 11.85, "b": 16.754, "c": 5.599, "beta": 122.26}, "sites": [["Zn", "4e", 0, 0.1861, 0.25], ["Ge", "8f", 0.1438, 0.4004, 0.1533], ["Cl", "8f", 0.1163, 0.1019, 0.628], ["Cl", "8f", 0.128, 0.2552, 0.1317], ["Cl", "8f", 0.1609, 0.4113, 0.5822]], "relaxed_in": "r²SCAN+rVV10", "starting_structure": "a calculated one from the Alexandria database"}, "ground_state": {"method": "r²SCAN+rVV10", "program": "our DFT code", "energy_above_hull_meV_per_atom": 36, "magnetic_order": "none"}, "run_times": {"this_property": ["Our DFT code, r²SCAN+rVV10 single point with Bader charges (18 atoms, 96 k-points): 31 s on 16 vCPUs (Intel Xeon)."]}}